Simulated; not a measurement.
{"formula": "MnInF4", "space_group": "P-1", "property": "lattice thermal conductivity", "of": {"temperature_K": 300}, "method": {"name": "harmonic phonons by finite displacements in r²SCAN+U", "program": "Our DFT code for the forces and phonopy 4.13 for the interpolation, with our own scripts for the force constants and sums", "known_error": "In our tests of r²SCAN, 11 of 136 crystals with a measured structure had an imaginary mode, and in 7 crystals whose lowest mode was at 20i to 73i cm⁻¹, VASP's lay within 9 cm⁻¹ of it."}, "notes": ["Wavevectors q are in the reciprocal axes of the conventional cell.", "The remaining notes are on the crystal's structure and ground state.", "In our tests on five chlorides and bromides, the gap in r²SCAN with a U was up to 1.5 eV too narrow. We have tested no fluoride, whose gap may be several eV too narrow.", "r²SCAN+U can choose the wrong magnetic order, or give one to a crystal that really has none."], "caution": "Some of these results are doubtful; see the notes after them.", "values": {"conductivity_W_per_m_K": null}, "structure": {"cell": {"a": 5.142, "b": 5.072, "c": 6.855, "alpha": 106.76, "beta": 111.11, "gamma": 99.29}, "sites": [["Mn", "1a", 0, 0, 0], ["Mn", "1e", 0.5, 0.5, 0], ["In", "2i", 0.1961, 0.7278, 0.4948], ["F", "2i", 0.0655, 0.0718, 0.7251], ["F", "2i", 0.1213, 0.6256, 0.8991], ["F", "2i", 0.4318, 0.2396, 0.1935], ["F", "2i", 0.4955, 0.7914, 0.3511]], "relaxed_in": "r²SCAN+U (U = 1.7 eV on Mn)", "starting_structure": "a calculated one from the Alexandria database"}, "ground_state": {"method": "r²SCAN+U", "program": "our DFT code", "energy_above_hull_meV_per_atom": 54, "magnetic_order": "antiferromagnetic"}, "notes_on_the_results": {"notes": ["No conductivity was calculated, since the Boltzmann equation needs every phonon to be real.", "There are imaginary modes at 5 of the 8 wavevectors that were calculated. The lowest calculated mode is 67i cm⁻¹ at q = (1/2, 1/2, 1/2). It has 53% of its kinetic energy on Mn, 34% on F and 13% on In. Mn moves furthest. So the crystal would distort at 0 K, unless zero-point motion prevents it. Heat can make such a structure stable, which harmonic phonons can't show."]}, "run_times": {"this_property": ["Our DFT code, r²SCAN+U single point, 178 runs (spin-polarised): from 14 s (24 atoms, 108 k-points) to 2.1 min (48 atoms, 54 k-points) on 16 vCPUs, summing to 3.0 h.", "Our DFT code, PBEsol+U single point (24 atoms, 32 k-points, spin-polarised): 24 s on 4 vCPUs (Intel Xeon).", "Our DFT code, PBEsol+U single point (24 atoms, 144 k-points, spin-polarised): 22 s on 16 vCPUs (Intel Xeon).", "Our DFT code, PBEsol+U relaxation (24 atoms, 32 k-points, spin-polarised, 7 steps): 19 s on 16 vCPUs (Intel Xeon).", "Our DFT code, PBEsol+U single point with band energies, 2 runs (24 atoms, 144 k-points, spin-polarised): 29 s (bands at 47 k-points) and 45 s (bands at 130 k-points) on 16 vCPUs (Intel Xeon).", "Our DFT code, PBEsol+U DFPT permittivity and Born charges with their ground state (24 atoms, 60 k-points, further k-points of its own for the field's response, spin-polarised): 2.1 min on 16 vCPUs (Intel Xeon).", "phonopy, phonon spectrum and thermal properties from given force constants (12 atoms): 7 s on 4 vCPUs (AMD EPYC).", "phonopy, phonon density of states from given force constants (12 atoms): 3 s on 4 vCPUs (AMD EPYC).", "Together these used 50 vCPU-hours."]}}